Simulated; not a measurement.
{"material": "amorphous Si₈₁Al₁₉ oxide", "family": "silicate glasses and oxynitrides", "design": {"base": "Si", "second": "Al", "second_percent": 19, "third": null, "third_percent": 0, "fourth": null, "fourth_percent": 0, "nitrogen": 0}, "nominal_atomic_percent": {"Al": 6.54, "O": 65.58, "Si": 27.88}, "method": "One cell of this glass, which learned potentials quenched from the melt and DFT then relaxed. One cell's values scatter about the glass's. Springs kept the hot anions from pairing. So fast a quench leaves more disorder than a real glass has, and the composition may really crystallise or unmix. VASP then calculated the cells in r²SCAN+rVV10 at one k-point, without spin. A cell counts as relaxed if no force is over 0.15 eV/Å. A learned potential proposes how the ions follow a strain or a field, and directions in which it slides are pinned. That can leave one cell's modulus a fifth too high. The moduli are Voigt's averages, an upper bound. Neighbours are counted within 1.32 times the cation's usual distance to its three nearest anions, and their means are over the cations. The mean bond length averages each kind of bond's median. The formation energy is from the elements' crystals and molecules, whose runs had their own cutoff and k-meshes, with no correction. The electrons' responses are plain r²SCAN's. The spectrum is of independent electrons on a finer mesh, with the empty bands raised by HSE06's shift. Tauc's line is fitted where α is 30,000 to 200,000 per cm, and no gap is given where it ends well below the cells' lowest transitions. The index is at 633 nm, from ε∞ in a finite field, with that spectrum's dispersion.", "check_against_measurements": {"summary": "Against measurements on dense films and bulk glasses of oxides and oxynitrides, this method's mean error, and its root-mean-square error in a change, were: density 1% low and 5% (45 cases); Young's modulus 18% low and 21% (29 cases); index 1% high and 3% (34 cases); dielectric constant κ 3% low and 37% (76 cases); Tauc gap 13% low and 23% (31 cases, and 1 with no value). Over amorphous materials of all sorts, they were 1% high and 2% for 50 bond lengths, and 1% high and 13% for 53 coordination numbers. No formation energy or thermal conductivity was compared.", "properties": {"density": {"bar": "met", "least_change_taken_as_resolved": "12%"}, "Young's modulus": {"bar": "missed, with an error in a change of 21% (23% among films), against a bar of 11% and 64% for predicting no change", "least_change_taken_as_resolved": "26%"}, "refractive index": {"bar": "missed, with an error in a change of 4.1% among films, against a bar of 3.5% and 19% for predicting no change", "least_change_taken_as_resolved": "7%"}, "dielectric constant κ": {"bar": "missed, with an error in a change of 37% (45% among films), against a bar of 15% and 90% for predicting no change", "least_change_taken_as_resolved": "45%"}, "Tauc gap": {"bar": "missed, with an error in a change of 23%, against a bar of 9% and 39% for predicting no change", "least_change_taken_as_resolved": "26%"}, "mean bond length": {"bar": "missed, with an error in a change of 2.7% among films, against a bar of 2% and 22% for predicting no change", "least_change_taken_as_resolved": "4%"}, "mean coordination number": {"bar": "missed, with an error in a change of 13% (15% among films), against a bar of 10% and 69% for predicting no change", "least_change_taken_as_resolved": "17%"}}}, "atoms_in_the_cell": {"Al": 6, "O": 63, "Si": 27}, "density_g_per_cm3": 2.315, "youngs_modulus_gpa": 78.957, "mean_coordination": 4.0, "mean_bond_length_angstrom": 1.643, "formation_energy_ev_per_atom": -3.011, "static_dielectric_constant": 4.141, "refractive_index": 1.487, "tauc_gap_ev": 7.087, "bulk_modulus_gpa": 46.914, "shear_modulus_gpa": 32.373, "electronic_dielectric_constant": 2.188, "hse06_gap_between_levels_at_gamma_ev": 6.678, "failures": [], "structure_from_the_learned_potential": {"cubic_cell_side_angstrom": 11.187, "positions_angstrom": {"Al": [[2.439, 5.953, 9.25], [0.218, 4.504, 1.487], [7.901, 5.82, 7.004], [8.039, 1.028, 4.38], [9.193, 9.511, 2.673], [10.381, 2.573, 2.98]], "O": [[9.856, 1.946, 9.974], [8.333, 8.831, 1.333], [7.299, 4.22, 6.974], [10.538, 10.675, 10.561], [1.258, 5.572, 8.031], [3.734, 5.432, 1.793], [11.019, 10.069, 5.854], [6.216, 9.424, 9.614], [1.615, 6.821, 10.445], [3.706, 0.593, 1.932], [5.313, 3.762, 8.703], [4.258, 2.585, 3.652], [8.169, 11.147, 9.51], [2.613, 0.869, 5.009], [0.142, 5.456, 5.618], [8.078, 11.091, 2.927], [8.657, 8.809, 8.502], [7.651, 6.8, 5.61], [0.798, 7.797, 6.775], [6.466, 10.746, 0.687], [3.979, 9.884, 4.572], [1.596, 10.881, 0.589], [8.291, 1.485, 0.816], [9.239, 0.707, 5.531], [5.845, 8.193, 0.744], [8.624, 5.395, 3.695], [7.832, 6.403, 0.596], [6.948, 10.382, 7.264], [3.85, 7.446, 3.578], [10.908, 5.988, 0.898], [6.166, 1.535, 2.307], [9.163, 8.204, 3.867], [6.504, 1.745, 7.599], [9.838, 6.452, 7.449], [10.186, 7.197, 9.912], [7.207, 4.165, 1.817], [10.548, 10.424, 2.069], [1.904, 5.708, 3.657], [4.558, 0.164, 6.718], [1.739, 3.827, 1.131], [4.28, 2.963, 1.055], [6.939, 7.216, 2.966], [0.363, 1.553, 3.665], [4.077, 10.03, 11.147], [7.741, 6.403, 8.658], [1.635, 8.694, 4.437], [10.258, 3.072, 1.226], [3.35, 4.563, 10.411], [8.342, 3.934, 10.758], [4.906, 3.264, 6.194], [0.442, 1.47, 6.288], [11.095, 4.21, 3.256], [2.872, 9.336, 2.198], [1.701, 3.387, 4.998], [5.874, 5.069, 10.836], [6.525, 0.821, 5.132], [4.143, 6.182, 8.839], [10.26, 0.199, 8.009], [0.279, 8.551, 0.592], [4.32, 5.078, 4.394], [8.682, 2.646, 3.553], [6.548, 3.772, 4.297], [2.335, 9.956, 6.623]], "Si": [[0.137, 10.147, 0.689], [1.302, 1.799, 4.964], [1.125, 9.118, 5.923], [4.979, 3.64, 4.643], [0.944, 4.701, 4.454], [0.167, 7.134, 11.05], [7.236, 7.677, 1.421], [6.06, 3.279, 7.358], [3.254, 4.195, 0.846], [3.392, 10.843, 5.754], [7.252, 0.559, 1.622], [9.147, 2.618, 0.054], [3.081, 8.85, 3.703], [7.762, 4.083, 3.327], [0.265, 6.294, 7.006], [3.065, 10.523, 1.138], [9.733, 0.379, 9.505], [8.128, 6.971, 4.086], [4.586, 1.892, 2.233], [6.15, 0.471, 6.653], [4.817, 4.956, 9.63], [10.497, 0.313, 6.423], [7.307, 4.911, 0.368], [5.635, 9.576, 11.114], [7.478, 9.915, 8.715], [9.086, 7.274, 8.771], [3.481, 5.919, 3.322]]}}, "structure_relaxed_by_dft": {"cubic_cell_side_angstrom": 11.141, "positions_angstrom": {"Al": [[2.433, 5.919, 9.216], [0.216, 4.474, 1.482], [7.898, 5.782, 6.99], [7.983, 1.038, 4.35], [9.158, 9.495, 2.682], [10.342, 2.53, 2.954]], "O": [[9.821, 1.94, 9.897], [8.303, 8.822, 1.336], [7.32, 4.173, 6.945], [10.465, 10.614, 10.518], [1.246, 5.538, 8.0], [3.745, 5.402, 1.785], [10.964, 10.042, 5.779], [6.174, 9.365, 9.555], [1.614, 6.788, 10.415], [3.689, 0.591, 1.929], [5.33, 3.755, 8.685], [4.228, 2.593, 3.631], [8.114, 11.104, 9.453], [2.618, 0.875, 5.005], [0.118, 5.436, 5.585], [8.038, 11.048, 2.914], [8.615, 8.756, 8.467], [7.621, 6.763, 5.605], [0.742, 7.772, 6.764], [6.42, 10.704, 0.668], [3.968, 9.843, 4.563], [1.577, 10.859, 0.566], [8.256, 1.47, 0.785], [9.175, 0.728, 5.512], [5.818, 8.15, 0.741], [8.612, 5.374, 3.689], [7.837, 6.394, 0.586], [6.927, 10.314, 7.201], [3.856, 7.423, 3.55], [10.851, 5.961, 0.914], [6.15, 1.54, 2.298], [9.135, 8.18, 3.861], [6.497, 1.718, 7.591], [9.77, 6.386, 7.434], [10.149, 7.167, 9.881], [7.184, 4.16, 1.806], [10.503, 10.42, 2.075], [1.894, 5.689, 3.622], [4.534, 0.157, 6.729], [1.737, 3.807, 1.121], [4.277, 2.942, 1.02], [6.913, 7.18, 2.958], [0.384, 1.531, 3.644], [4.041, 9.98, 11.088], [7.687, 6.353, 8.649], [1.632, 8.63, 4.427], [10.218, 3.045, 1.208], [3.341, 4.558, 10.353], [8.311, 3.927, 10.692], [4.895, 3.244, 6.19], [0.431, 1.482, 6.268], [11.045, 4.167, 3.242], [2.831, 9.308, 2.189], [1.71, 3.385, 4.984], [5.846, 5.079, 10.808], [6.468, 0.834, 5.103], [4.128, 6.176, 8.778], [10.222, 0.158, 7.965], [0.277, 8.52, 0.622], [4.301, 5.073, 4.407], [8.648, 2.628, 3.527], [6.526, 3.756, 4.281], [2.308, 9.91, 6.604]], "Si": [[0.125, 10.118, 0.691], [1.309, 1.798, 4.949], [1.101, 9.076, 5.897], [4.958, 3.63, 4.638], [0.936, 4.686, 4.427], [0.169, 7.106, 11.026], [7.218, 7.654, 1.419], [6.066, 3.256, 7.339], [3.251, 4.176, 0.83], [3.379, 10.795, 5.75], [7.218, 0.553, 1.601], [9.112, 2.605, 0.03], [3.071, 8.815, 3.686], [7.74, 4.069, 3.315], [0.245, 6.256, 6.982], [3.038, 10.489, 1.125], [9.682, 0.368, 9.451], [8.103, 6.943, 4.082], [4.568, 1.891, 2.22], [6.124, 0.462, 6.627], [4.815, 4.963, 9.581], [10.442, 0.319, 6.382], [7.288, 4.909, 0.361], [5.597, 9.527, 11.056], [7.436, 9.861, 8.662], [9.033, 7.226, 8.761], [3.479, 5.898, 3.307]]}}, "run_times": ["melt and quench on the learned potential PET-MAD-S 1.6, 2 runs (96 to 99 atoms): 3,146 to 7,463 s each on 4 vCPUs (AMD EPYC, Intel Xeon).", "r²SCAN+rVV10 relaxation in VASP, 6 runs (96 to 104 atoms): 223 to 570 s each on 16 vCPUs (AMD EPYC, Intel Xeon).", "r²SCAN response to a field in VASP, 4 runs (96 to 104 atoms): 794 to 1,587 s each on 16 vCPUs (AMD EPYC, Intel Xeon).", "r²SCAN+rVV10 force constants in VASP, 4 runs (96 to 104 atoms): 397 to 493 s each on 16 vCPUs (AMD EPYC, Intel Xeon).", "r²SCAN+rVV10 elastic constants in VASP, 6 runs (96 to 104 atoms): 778 to 1,236 s each on 16 vCPUs (AMD EPYC, Intel Xeon).", "HSE06 levels in VASP, 4 runs (96 to 104 atoms): 113 to 127 s each on 16 vCPUs (AMD EPYC, Intel Xeon).", "r²SCAN optical spectrum in VASP, 4 runs (96 to 104 atoms): 377 to 621 s each on 16 vCPUs (AMD EPYC, Intel Xeon).", "r²SCAN response to a field in VASP (again, by damped steps, as the Born charges had missed their sum rule), 3 runs (96 to 104 atoms): 963 to 1,888 s each on 16 vCPUs (AMD EPYC, Intel Xeon).", "melt and quench on the learned potential PET-MAD-S 1.6 (with VASP's single points, to correct its pressure), 4 runs (96 to 104 atoms): 5,120 to 9,640 s each on 4 vCPUs (AMD EPYC)."]}